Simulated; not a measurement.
{"material": "Ca(111) on B-ended Ta₂B(001) (CuAl₂ structure)", "family": "metal films on borides", "design": {"metal": "Ca(111)", "substrate": "Ta2B(001):B"}, "interface": "Ca(111) on B-ended Ta₂B(001) (CuAl₂ structure)", "metal_structure": "fcc", "model": "A clean film on a clean face, at 0 K. It is strained to a common cell with at least six of its atoms to a layer, and never to a smaller one or a multiple of that, even where the two lattices match, so it usually meets the face at many different sites. The work of adhesion is the work to part them, or twice the metal's surface energy if that is less. The contact angle follows from it by the Young–Dupré equation.", "method": "r²SCAN+rVV10 with PAW at 450 eV, in the DFT code. The learned potential PET-MAD searched for the face's reconstruction and the film's placing, and DFT relaxed the lowest that it found, with the ceramic's lower half held and the film's outer layers rigid. There is no dipole correction. Each material's crystal and surface energy, and an insulator's band edges, were calculated once beforehand, and aren't among this design's timed runs.", "check_against_measurements": {"summary": "The work of adhesion was compared with published wetting, mostly read at second hand (Samsonov 1973, Passerone 2006 and 2007, and others). Nearly all is of liquid drops, whose works were divided by 0.78, the median ratio of the liquids' measured tensions to the calculated surface energies. On 18 pairs, changes were 1.21 J/m² off, against 1.36 for predicting none. All 18 were calculated to wet fully, though 13 were measured at over 90°, perhaps on oxidised faces. Each value is then twice the metal's surface energy, whatever the substrate. With one disputed pair, Cu on TiB₂, the method is no better than predicting no change. The height is unchecked. Those pairs are all on TiB₂, ZrB₂ and HfB₂, so the other borides are unchecked, as are films of Sb, Bi and compounds.", "properties": {"work of adhesion": {"bar": "missed, with an error in a change of 1.21 J/m² where at most 0.45 was allowed, and 55% of signs right where 80% were needed", "least_change_taken_as_resolved": "1.3 J/m²"}}}, "known_limit": "The work to part is the strained film's, while the metal's surface energy is the unstrained one. The contact angle, the cap on the work of adhesion and any interface energy therefore mix the two, and may be biased where the strain changes the film's area by over 5%, as it does in this cell. The size of that bias wasn't calculated.", "warnings": ["This face's ending names its highest atoms, or an ionic crystal's highest cation, which needn't make up its whole outer plane.", "To fit the cell, the film is strained by over 7% in one direction, far more than a thick film would hold. The work to part is that strained film's, while the metal's surface energy, which sets the contact angle and caps the work of adhesion, is the unstrained one."], "work_of_adhesion_J_per_m2": 1.12, "work_to_part_J_per_m2": 2.47, "work_to_part_before_sides_relax_J_per_m2": 2.57, "work_to_part_by_PET_MAD_J_per_m2": 2.22, "given_back_as_sides_relax_J_per_m2": {"film": 0.02, "ceramic": 0.08}, "contact_angle_degrees": 0, "metal_surface_energy_J_per_m2": 0.56, "ceramic_surface_energy_mean_of_both_faces_J_per_m2": 3.34, "first_layer_above_highest_ceramic_atom_angstrom": 2.14, "first_layer_to_nearest_ceramic_atom": {"Ca–Ta": {"least_angstrom": 2.94, "mean_angstrom": 3.23, "film_atoms": 8, "film_atoms_near_the_least": 6, "near_means_within_angstrom": 0.35}, "Ca–B": {"least_angstrom": 2.48, "mean_angstrom": 2.88, "film_atoms": 8, "film_atoms_near_the_least": 2, "near_means_within_angstrom": 0.35}}, "in_the_top_angstrom_of_a_cell_of_the_bare_face": "2 B and 4 Ta", "area_angstrom2": 100.1, "film_principal_strains": [0.0409, -0.0985], "angle_as_laid_between_film_shortest_in_plane_bond_and_face_shortest_repeat_degrees": 11.3, "k_mesh": [3, 2, 1], "crystals": ["Ta₂B is indexed in I4/mcm, with a = 5.775 Å, c = 4.853 Å, as DFT relaxed it. It started from the Crystallography Open Database's entry 1511330, which PET-MAD relaxed first."], "structure_relaxed_by_PET_MAD": {"cell_angstrom": [[5.775, 5.775, 0.0], [-11.55, 5.775, 0.0], [0.0, 0.0, 30.894]], "elements": ["Ta", "Ta", "Ta", "Ta", "Ta", "Ta", "Ta", "Ta", "Ta", "Ta", "Ta", "Ta", "B", "B", "B", "B", "B", "B", "Ta", "Ta", "Ta", "Ta", "Ta", "Ta", "Ta", "Ta", "Ta", "Ta", "Ta", "Ta", "B", "B", "B", "B", "B", "B", "Ta", "Ta", "Ta", "Ta", "Ta", "Ta", "Ta", "Ta", "Ta", "Ta", "Ta", "Ta", "B", "B", "B", "B", "B", "B", "Ta", "Ta", "Ta", "Ta", "Ta", "Ta", "Ta", "Ta", "Ta", "Ta", "Ta", "Ta", "B", "B", "B", "B", "B", "B", "Ca", "Ca", "Ca", "Ca", "Ca", "Ca", "Ca", "Ca", "Ca", "Ca", "Ca", "Ca", "Ca", "Ca", "Ca", "Ca", "Ca", "Ca", "Ca", "Ca", "Ca", "Ca", "Ca", "Ca", "Ca", "Ca", "Ca", "Ca", "Ca", "Ca", "Ca", "Ca"], "positions_angstrom": [[-0.946, 7.709, 5.5], [-6.721, 7.709, 5.5], [-0.946, 1.934, 5.5], [-4.828, 9.617, 5.5], [0.947, 3.842, 5.5], [-4.828, 3.842, 5.5], [-3.841, 6.723, 5.5], [-9.616, 6.723, 5.5], [1.934, 6.723, 5.5], [-7.709, 4.83, 5.501], [3.841, 4.83, 5.501], [-1.934, 4.83, 5.501], [-2.887, 8.663, 6.632], [2.888, 2.888, 6.632], [-2.887, 2.888, 6.632], [-5.775, 5.776, 6.638], [0.0, 0.001, 6.638], [0.0, 5.776, 6.638], [-3.855, 10.583, 7.89], [1.92, 4.808, 7.89], [-3.855, 4.808, 7.89], [-6.743, 3.856, 7.889], [-6.743, 9.631, 7.889], [-0.968, 3.856, 7.889], [-1.92, 6.743, 7.889], [-7.695, 6.743, 7.889], [-1.92, 0.968, 7.889], [-4.807, 7.696, 7.89], [0.968, 1.92, 7.89], [0.968, 7.696, 7.89], [-5.775, 5.775, 9.082], [0.0, 0.0, 9.082], [-0.0, 5.775, 9.082], [-2.888, 8.663, 9.082], [2.888, 2.888, 9.082], [-2.888, 2.888, 9.082], [-0.984, 7.692, 10.349], [-6.746, 7.694, 10.341], [-0.972, 1.906, 10.349], [-4.806, 9.634, 10.339], [0.983, 3.861, 10.348], [-4.804, 3.871, 10.348], [-3.864, 6.752, 10.354], [-9.636, 6.749, 10.33], [1.912, 6.751, 10.348], [-7.689, 4.803, 10.331], [3.863, 4.801, 10.354], [-1.914, 4.802, 10.348], [-2.898, 8.651, 11.671], [-8.652, 8.674, 11.671], [-2.887, 2.888, 11.613], [-5.764, 5.785, 11.673], [-0.011, -0.01, 11.672], [0.001, 5.775, 11.614], [-3.856, 10.582, 12.74], [1.894, 4.778, 12.833], [-3.885, 4.783, 12.832], [-6.757, 3.868, 12.722], [-6.753, 9.64, 12.831], [-0.993, 3.881, 12.838], [-1.893, 6.774, 12.83], [-7.695, 6.745, 12.742], [-1.889, 0.996, 12.832], [-4.798, 7.685, 12.834], [0.982, 1.905, 12.722], [0.994, 7.67, 12.842], [-5.8, 5.769, 13.593], [0.027, 0.001, 13.594], [0.002, 5.773, 13.434], [-2.883, 8.687, 13.591], [2.885, 2.862, 13.593], [-2.888, 2.887, 13.433], [-11.539, 11.566, 15.9], [-8.652, 14.449, 15.901], [-12.303, 15.214, 15.621], [-15.902, 15.862, 15.62], [-7.883, 10.791, 15.618], [-15.204, 12.334, 15.62], [-12.953, 18.812, 15.619], [-5.004, 13.692, 15.621], [-9.385, 9.415, 18.956], [-6.497, 12.301, 18.956], [-10.105, 13.022, 19.081], [-13.698, 13.729, 18.955], [-17.317, 14.458, 18.949], [-7.202, 15.893, 19.082], [-10.81, 16.616, 18.955], [-14.428, 17.344, 18.933], [-7.379, 7.41, 22.191], [-4.491, 10.297, 22.191], [-8.101, 11.019, 22.191], [-11.71, 11.741, 22.191], [-15.32, 12.463, 22.191], [-5.213, 13.907, 22.191], [-8.823, 14.629, 22.191], [-12.432, 15.35, 22.191], [-10.267, 10.297, 25.394], [-7.379, 13.185, 25.394], [-10.989, 13.907, 25.394], [-14.598, 14.629, 25.394], [-6.657, 9.575, 25.394], [-13.876, 11.019, 25.394], [-11.71, 17.516, 25.394], [-3.77, 12.463, 25.394]]}, "structure_relaxed_by_DFT": {"cell_angstrom": [[5.775, 5.775, 0.0], [-11.55, 5.775, 0.0], [0.0, 0.0, 30.894]], "elements": ["Ta", "Ta", "Ta", "Ta", "Ta", "Ta", "Ta", "Ta", "Ta", "Ta", "Ta", "Ta", "B", "B", "B", "B", "B", "B", "Ta", "Ta", "Ta", "Ta", "Ta", "Ta", "Ta", "Ta", "Ta", "Ta", "Ta", "Ta", "B", "B", "B", "B", "B", "B", "Ta", "Ta", "Ta", "Ta", "Ta", "Ta", "Ta", "Ta", "Ta", "Ta", "Ta", "Ta", "B", "B", "B", "B", "B", "B", "Ta", "Ta", "Ta", "Ta", "Ta", "Ta", "Ta", "Ta", "Ta", "Ta", "Ta", "Ta", "B", "B", "B", "B", "B", "B", "Ca", "Ca", "Ca", "Ca", "Ca", "Ca", "Ca", "Ca", "Ca", "Ca", "Ca", "Ca", "Ca", "Ca", "Ca", "Ca", "Ca", "Ca", "Ca", "Ca", "Ca", "Ca", "Ca", "Ca", "Ca", "Ca", "Ca", "Ca", "Ca", "Ca", "Ca", "Ca"], "positions_angstrom": [[-0.946, 7.709, 5.5], [-6.721, 7.709, 5.5], [-0.946, 1.934, 5.5], [-4.828, 9.617, 5.5], [0.947, 3.842, 5.5], [-4.828, 3.842, 5.5], [-3.841, 6.723, 5.5], [-9.616, 6.723, 5.5], [1.934, 6.723, 5.5], [-7.709, 4.83, 5.501], [3.841, 4.83, 5.501], [-1.934, 4.83, 5.501], [-2.887, 8.663, 6.632], [2.888, 2.888, 6.632], [-2.887, 2.888, 6.632], [-5.775, 5.776, 6.638], [0.0, 0.001, 6.638], [0.0, 5.776, 6.638], [-3.855, 10.583, 7.89], [1.92, 4.808, 7.89], [-3.855, 4.808, 7.89], [-6.743, 3.856, 7.889], [-6.743, 9.631, 7.889], [-0.968, 3.856, 7.889], [-1.92, 6.743, 7.889], [-7.695, 6.743, 7.889], [-1.92, 0.968, 7.889], [-4.807, 7.696, 7.89], [0.968, 1.92, 7.89], [0.968, 7.696, 7.89], [-5.775, 5.775, 9.082], [0.0, 0.0, 9.082], [0.0, 5.775, 9.082], [-2.888, 8.663, 9.082], [2.888, 2.888, 9.082], [-2.888, 2.888, 9.082], [-0.974, 7.699, 10.312], [-6.74, 7.697, 10.314], [-0.963, 1.913, 10.312], [-4.811, 9.628, 10.313], [0.973, 3.852, 10.313], [-4.813, 3.863, 10.313], [-3.859, 6.745, 10.321], [-9.628, 6.74, 10.305], [1.924, 6.738, 10.311], [-7.698, 4.811, 10.304], [3.858, 4.805, 10.321], [-1.924, 4.812, 10.311], [-2.899, 8.654, 11.575], [-8.652, 8.67, 11.577], [-2.888, 2.887, 11.515], [-5.768, 5.786, 11.578], [-0.009, -0.011, 11.577], [-0.0, 5.774, 11.517], [-3.843, 10.594, 12.69], [1.921, 4.797, 12.753], [-3.865, 4.808, 12.752], [-6.739, 3.85, 12.667], [-6.74, 9.625, 12.758], [-0.967, 3.853, 12.747], [-1.921, 6.752, 12.748], [-7.709, 6.73, 12.694], [-1.911, 0.967, 12.75], [-4.81, 7.699, 12.76], [0.962, 1.925, 12.667], [0.968, 7.696, 12.748], [-5.788, 5.774, 13.51], [0.013, 0.0, 13.508], [-0.001, 5.775, 13.336], [-2.886, 8.675, 13.509], [2.887, 2.874, 13.511], [-2.888, 2.887, 13.336], [-11.532, 11.562, 15.82], [-8.644, 14.447, 15.82], [-12.314, 15.234, 15.595], [-15.901, 15.857, 15.616], [-7.874, 10.788, 15.564], [-15.194, 12.332, 15.565], [-12.942, 18.817, 15.617], [-4.972, 13.669, 15.595], [-9.367, 9.398, 18.868], [-6.479, 12.285, 18.868], [-10.09, 13.008, 18.997], [-13.69, 13.72, 18.869], [-17.304, 14.447, 18.878], [-7.192, 15.886, 18.998], [-10.802, 16.607, 18.87], [-14.416, 17.334, 18.866], [-7.389, 7.418, 22.12], [-4.501, 10.305, 22.12], [-8.111, 11.027, 22.12], [-11.72, 11.749, 22.12], [-15.33, 12.471, 22.12], [-5.223, 13.915, 22.12], [-8.833, 14.637, 22.12], [-12.442, 15.358, 22.12], [-10.277, 10.305, 25.323], [-7.389, 13.193, 25.323], [-10.999, 13.915, 25.323], [-14.608, 14.637, 25.323], [-6.667, 9.583, 25.323], [-13.886, 11.027, 25.323], [-11.72, 17.524, 25.323], [-3.78, 12.471, 25.323]]}, "work_of_adhesion_is_capped": "The calculated work to part is larger than the metal's own work of cohesion, so the work of adhesion is the latter. The work to part is the interface's, and a margin of under about 0.1 J/m² doesn't settle which would break first.", "run_times": ["search of a film's placings with PET-MAD (104 atoms): 70 s on 16 vCPUs (AMD EPYC).", "r²SCAN+rVV10 relaxation of a slab, 5 runs (32 to 104 atoms): 51 to 189 s each on 16 vCPUs (AMD EPYC, Intel Xeon)."]}